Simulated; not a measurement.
{"formula": "C4H10Co2Cs2O12P4", "space_group": "P2_1/c", "property": "band gap", "method": {"name": "HSE06, without phonons or spin–orbit coupling", "program": "dft", "known_error": "In our tests on 44 magnetic insulators of 3d metals, HSE06 missed the measured gap, mostly an edge of absorption, by 0.7 eV on average, and was usually too wide."}, "notes": ["HSE06's band edges were sought on its k-mesh, at points where the ground state's bands lie at or near their edges, and where its own levels pointed to a narrower gap. So a place that symmetry doesn't fix is usually taken from those bands, and is only rough.", "Excitations within a partly filled d shell can absorb light far below this gap.", "Coordinates of k are in the reciprocal axes of the conventional cell.", "The remaining notes are on the crystal's structure and ground state.", "r²SCAN+rVV10 can choose the wrong magnetic order, or give one to a crystal that really has none."], "values": {"band_gap_eV": 5.32, "gap_type": "indirect, but nearly direct", "valence_top_at": "zone-boundary point k = (0.5, 0, 0)", "conduction_bottom_at": "near k = (0.3, 0.33, −0.45)", "least_direct_gap_eV": 5.34, "least_direct_gap_at": "zone-boundary point k = (0.5, 0, 0)"}, "structure": {"cell": {"a": 8.115, "b": 9.591, "c": 10.765, "beta": 101.35}, "sites": [["Cs", "4e", 0.2425, 0.0718, 0.4154], ["Co", "4e", 0.2513, 0.7229, 0.1689], ["H", "4e", 0.0456, 0.5451, 0.6398], ["H", "4e", 0.1593, 0.0267, 0.9459], ["H", "4e", 0.2462, 0.1935, 0.717], ["H", "4e", 0.3852, 0.6216, 0.4424], ["H", "4e", 0.3962, 0.1143, 0.0512], ["C", "4e", 0.0315, 0.5124, 0.4386], ["C", "4e", 0.491, 0.5503, 0.4435], ["P", "4e", 0.0243, 0.6933, 0.3918], ["P", "4e", 0.4597, 0.0392, 0.7935], ["O", "4e", 0.0714, 0.7009, 0.2609], ["O", "4e", 0.1573, 0.2413, 0.1163], ["O", "4e", 0.1478, 0.7221, 0.9897], ["O", "4e", 0.3204, 0.1472, 0.8024], ["O", "4e", 0.3762, 0.6085, 0.7216], ["O", "4e", 0.4058, 0.5634, 0.1843]], "relaxed_in": "r²SCAN+rVV10", "starting_structure": "a measured one from the Crystallography Open Database"}, "ground_state": {"method": "r²SCAN+rVV10", "program": "dft", "energy_above_hull_meV_per_atom": 50, "band_gap_eV": 2.49, "magnetic_order": "antiferromagnetic"}, "run_times": {"this_property": ["HSE06 single point with band energies (68 atoms, 12 k-points, bands at 8 k-points, spin-polarised): 2.2 min on 32 vCPUs (AMD EPYC)."]}}